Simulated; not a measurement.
{"formula": "KAg2FeV2O8", "space_group": "P-3", "property": "effective masses", "method": {"name": "r²SCAN+U without spin–orbit coupling or phonons, as the bare bands' conductivity masses, averaged over each edge's carriers at 300 K", "program": "The DFT code and BoltzTraP2 26.3.1"}, "notes": ["A carrier's mass is the harmonic mean over directions.", "The distance to the next band is the least at one k-point, among the states within 0.1 eV of the edge.", "The masses are averaged over magnetic domains.", "The moments are held in their order, which a real crystal may have lost at 300 K. Another order, even of nearly the same energy, can halve or double a heavy mass.", "These masses can depend strongly on the U, and with the same U two codes differed by a quarter in one of our tests. Real carriers in such a crystal may hop as small polarons, which are left out.", "The remaining notes are on the crystal's structure and ground state.", "In our tests on oxides, the gap in r²SCAN with a U missed measured ones by 0.5 eV on average, and was about as often too wide as too narrow.", "r²SCAN+U can choose the wrong magnetic order, or give one to a crystal that really has none."], "caution": "Some of these results are doubtful; see the notes after them.", "structure": {"cell": {"a": 5.471, "c": 7.291}, "sites": [["K", "1a", 0, 0, 0], ["Ag", "2d", "1/3", "2/3", 0.2806], ["Fe", "1b", 0, 0, 0.5], ["V", "2d", "1/3", "2/3", 0.7365], ["O", "2d", "1/3", "2/3", 0.9629], ["O", "6g", 0.0824, 0.3308, 0.6614]], "relaxed_in": "r²SCAN+U (U = 2.5 eV on Fe and 1 eV on V)", "starting_structure": "a calculated one from the Materials Project"}, "values": {"electron_mass_mₑ": 5.2, "electron_masses_by_direction_mₑ": {"in the ab plane": 3.6, "along c": 47}, "electron_density_of_states_mass_mₑ": 7.4, "effective_density_of_conduction_states_at_300_K_per_cm3": 5e+20, "distance_to_the_next_conduction_band_of_its_spin_eV": 0.05, "hole_mass_mₑ": 5.3, "hole_masses_by_direction_mₑ": {"in the ab plane": 3.7, "along c": 43}, "hole_density_of_states_mass_mₑ": 7.7, "effective_density_of_valence_states_at_300_K_per_cm3": 5.3e+20, "distance_to_the_next_valence_band_of_its_spin_eV": 0.01}, "ground_state": {"method": "r²SCAN+U", "program": "dft", "energy_above_hull_meV_per_atom": 0, "magnetic_order": "antiferromagnetic"}, "notes_on_the_results": {"notes": ["The magnetic cell is twice as large as the crystal's primitive cell. That folds the bands, so the next band can be the same one, brought from another wavevector."], "on_the_method": {"known_error": "We have no test on magnets or on bands as narrow as its electrons' and holes', whose masses depend strongly on the functional and the U, and whose real carriers often hop as small polarons."}}, "run_times": {"this_property": ["r²SCAN+U single point with band energies, 8 runs (28 atoms, 96 k-points, spin-polarised): from 24 s (bands at 1 k-point) to 1.9 min (bands at 294 k-points) on 16 vCPUs (AMD EPYC), summing to 9.4 min.", "BoltzTraP2, band interpolation and Boltzmann transport (28 atoms, 26 bands, 583 irreducible k-points): 13 s on 4 vCPUs (AMD EPYC).", "Together these used 2.5 vCPU-hours."]}}